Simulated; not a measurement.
{"formula": "Fr2AuOH", "space_group": "P2_1/m", "property": "Mössbauer parameters", "of": {"nucleus": "197Au"}, "method": {"name": "r²SCAN+rVV10", "program": "dft", "known_error": "Those of linear gold(I) were 11 to 38% too small, and those of square-planar gold(III) up to 1.9 mm/s off, most of all where the measured one is near zero."}, "notes": ["Spin–orbit coupling is left out, which can move the gradients at and beside Au. In our tests it moved some heavy elements' by next to nothing, and Bi's in Bi₂Se₃ by over half.", "The line was fitted to shifts from −1.47 to +2.45 mm/s, so one outside that range may be further off.", "The remaining notes are on the crystal's structure and ground state.", "Nearly all the compounds of Fr from which the hull is built are copies of like elements' compounds, so a missing competing phase is likelier than usual.", "In our tests on compounds of Rh, Ir, Pd, Pt or Au with oxygen or a halogen, the gap in r²SCAN+rVV10 was typically 30 to 50% narrower than HSE06's, which may itself be too wide."], "structure": {"cell": {"a": 7.129, "b": 4.599, "c": 9.649, "beta": 108.63}, "sites": [["Fr", "2e", 0.1988, 0.25, 0.3865], ["Fr", "2e", 0.2271, 0.25, 0.9589], ["Au", "2e", 0.6593, 0.25, 0.301], ["O", "2e", 0.8001, 0.25, 0.8296], ["H", "2e", 0.657, 0.25, 0.7893]], "relaxed_in": "r²SCAN+rVV10", "starting_structure": "a guess, made by putting other elements into another crystal's structure, with its cell estimated from like compounds, by learned potentials and a fit to DFT's volumes"}, "values": {"sites": {"Au": {"isomer_shift_mm_per_s": null, "quadrupole_splitting_mm_per_s": -0.28, "Vzz_1e21_V_per_m2": -2.54, "asymmetry": 0.51, "Vzz_axis": "along b"}}}, "ground_state": {"method": "r²SCAN+rVV10", "program": "dft", "energy_above_hull_meV_per_atom": 35, "magnetic_order": "none"}, "notes_on_the_results": {"notes": ["The parameters are for atoms at rest. Velocities are for the γ ray of 77.3 keV. The splitting has the sign of eQVzz, for the ground level's tabulated quadrupole moment Q of +547 mb (Stone, IAEA, INDC(NDS)-0833, 2021).", "At Au the isomer shift comes out as +8.71 mm/s.", "By Löwdin's projections in the DFT code, Au's d orbitals hold 9.95 electrons, and dxy + dx²−y² − (dxz + dyz)/2 − dz² is 0.00, with z along the axis of Vzz. These counts move charge from anions to cations, so they compare only between sites with like neighbours, and to about 0.03 electron. A positive imbalance makes Vzz more positive, but uneven p orbitals, which aren't counted, often outweigh it.", "The isomer shift is against a source in Pt, from the density at the nucleus by a straight line that is fitted to the measured shifts of 12 sites. It misses those by nearly a fifth of their range, so the shift isn't given as a value."]}, "run_times": {"this_property": ["r²SCAN+rVV10 single point with electric field gradients (10 atoms, 140 k-points): 42 s on 4 vCPUs (Intel Xeon).", "r²SCAN+rVV10 single point (10 atoms, 140 k-points): 18 s on 16 vCPUs (Intel Xeon).", "Together these used 7.6 vCPU-minutes."]}}